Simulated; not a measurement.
{"material": "amorphous SiO₂/largely crystalline HfO₂ with an oxide layer of 50% Sm and 50% Sr", "family": "dipole layers between amorphous silica and largely crystalline hafnia", "design": {"dopant": "Sm", "codopant": "Sr", "share": 50}, "added_cations_1e14_per_cm2": {"Sm": 3.63, "Sr": 3.63}, "method": "Learned potentials made this structure. NEP89 quenched the two films, and PET-MAD relaxed them, and then, with every mass set to 25 u, melted the middle of the stack at 5000 K, held it at 3200 K for 4.5 ps, cooled it to 1400 K in 9 ps and then to 100 K, and relaxed it. r²SCAN in our DFT code at 500 eV (PAW, Γ point, dipole correction) then relaxed it for up to 12 steps, towards 0.12 eV/Å. Atoms tagged 0 stayed where the potentials put them, and those tagged 2 moved as one body. The undoped stacks' and crystalline oxides' values were calculated beforehand in our DFT code, with the same PAW files. A threshold shift is the vacuum step of a blank, which is the same stack with a layer of HfO₂, less this stack's. The learned potential is poor for open 4f shells, so it melted Y in place of Sm, and only the DFT relaxation tells the two apart. There Sm is trivalent, with its 4f electrons held in the core, so their levels are left out of the gap.", "check_against_measurements": "This method missed its check: for six elements, differences between mean shifts were 0.32 V off, where 0.25 was allowed and predicting no change gives 0.44. That supports a large change's direction, and not its size. The other quantities are unchecked. No measured shift was compared for Sm. Measured with Sr alone, in other stacks: the most negative of five caps of unknown dose (Kirsch et al., Applied Physics Letters, 2008), whose shifts were 0.25 to 0.6 V in size (Sivasubramani et al., VLSI Symposium 2007).", "limits": "There is no silicon channel, gate metal or fixed charge, and the layer was put at the interface by hand. The potentials have no explicit long-range electrostatics. PET-MAD's energies favour large dipoles more than r²SCAN's do, so it probably exaggerates differences between layers. The slab's free faces can set its gap. The melt's height is fixed by an assumed volume for each oxide, which the added thickness mostly repeats.", "note": "This is one small glass. Its step scatters from glass to glass by 0.6 to 1.2 V, depending on the layer, so only the mean of many is a prediction. A state's shares are as our DFT code divides it among the atoms, and another division would give other shares.", "caution": "Some of these results are doubtful; see the notes after them.", "zero_of_the_shifts": "The blank only adds HfO₂ to HfO₂, which should shift nothing, yet its vacuum step lies 0.26 ± 0.05 V from that of the stack with no layer, for an unknown cause. So the zero of these shifts is unsure by about that much, and those from the blank were mostly more negative than the measured ones.", "threshold_shift_of_all_cells_V": {"mean": -0.923, "standard_error": 0.067, "cells": 128, "mean_from_the_stack_with_no_layer": -0.659}, "r2SCAN": {"vacuum_step_hafnia_less_silica_eV": -0.071, "slab_gap_eV": 3.948, "highest_filled_state_shares": {"Si": 0.0, "O": 0.94, "Hf": 0.05, "Sr": 0.0, "Sm": 0.01}, "lowest_empty_state_shares": {"Si": 0.28, "O": 0.68, "Hf": 0.0, "Sr": 0.03, "Sm": 0.0}, "threshold_shift_V": -1.951, "largest_force_left_eV_per_angstrom": 0.746, "dopants": {"Sm": {"effective_coordination_number": 6.01, "oxygen_bond_angstrom": 2.369, "share_of_its_oxygens_on_Si": 0.43, "share_of_its_oxygens_on_Hf": 0.67}, "Sr": {"effective_coordination_number": 4.93, "oxygen_bond_angstrom": 2.519, "share_of_its_oxygens_on_Si": 0.63, "share_of_its_oxygens_on_Hf": 0.42}}, "Si_O_Si_bridges": 40, "oxygens_on_one_Si": 15, "O_O_bonds": 0}, "structure_from_the_learned_potentials": {"cell_angstrom": [10.5, 10.5, 29.0], "elements": "Si O Si O Si O Si Si O O O Si O Si O O O Si O O O O Si O Si O O O O Si O O O O O O Si Si Si Si Si O O O O O Si O O O O O O O O O Si O O O Si Si O O O Si O Si O O Si Si O O Hf Hf O O Hf O Hf O O O O Hf Hf O Hf O Hf O O Hf O O O O O Hf O Hf O O O O Hf O O O O Hf O O Hf O O Hf Hf O O Hf O Hf Hf O Hf O O O Hf O O O Hf O O O O O O Hf Hf O Sr Sr O O O Sr Sm O Sm O O Sm O O Sm Sr O O", "tags": "010100001111110111111101100110010010111010000111100000100001010011010010121221122121122112221112211121211111221211112211122212121221221222121222111111111111111111", "positions_angstrom": [[3.743, 9.258, 7.256], [3.696, 1.39, 10.714], [0.996, 9.025, 6.414], [1.136, 2.083, 10.291], [5.669, 6.847, 7.422], [3.729, 0.395, 7.469], [1.188, 6.043, 6.095], [9.689, 3.949, 5.864], [6.915, 1.359, 16.559], [1.712, 7.972, 12.876], [0.167, 4.462, 9.88], [8.733, 1.063, 9.289], [1.065, 7.708, 10.347], [4.245, 4.127, 12.602], [6.398, 7.084, 8.847], [7.669, 3.796, 12.217], [5.387, 3.221, 13.377], [7.406, 3.388, 10.708], [9.598, 8.174, 12.327], [9.036, 0.048, 10.408], [4.657, 5.64, 12.933], [1.816, 0.878, 12.622], [3.985, 4.706, 6.216], [10.3, 3.007, 12.302], [2.135, 1.019, 11.038], [5.349, 4.508, 5.29], [6.988, 3.467, 7.124], [8.848, 2.645, 10.134], [2.272, 5.881, 14.565], [10.188, 5.199, 8.529], [9.614, 4.097, 7.491], [1.86, 10.115, 10.295], [8.946, 6.193, 8.814], [3.477, 3.138, 6.455], [0.316, 5.858, 12.188], [4.702, 2.614, 8.536], [6.994, 3.341, 13.643], [7.947, 7.905, 12.409], [4.685, 2.554, 10.166], [4.295, 1.884, 7.152], [10.472, 3.11, 10.74], [2.595, 9.152, 6.107], [4.532, 5.652, 7.467], [8.241, 4.316, 5.158], [0.747, 9.041, 8.025], [4.307, 3.931, 10.944], [0.524, 7.388, 11.905], [7.579, 6.942, 11.098], [7.174, 7.25, 13.686], [8.18, 1.117, 6.12], [0.695, 7.567, 5.748], [9.844, 1.242, 8.129], [0.072, 10.287, 5.926], [0.232, 5.026, 5.277], [8.672, 10.421, 15.076], [2.716, 5.594, 5.691], [6.854, 4.629, 5.973], [5.634, 1.477, 6.34], [7.288, 1.22, 8.531], [6.236, 2.293, 10.619], [9.772, 1.103, 6.478], [8.191, 1.389, 15.5], [5.046, 8.304, 6.919], [3.22, 8.6, 8.649], [7.116, 4.692, 9.818], [7.564, 6.248, 9.648], [6.85, 6.189, 6.482], [1.688, 8.837, 9.338], [0.929, 5.877, 7.706], [10.278, 2.436, 5.68], [2.413, 7.461, 14.288], [7.044, 1.832, 7.035], [2.102, 3.502, 18.041], [3.119, 3.149, 21.829], [5.879, 1.212, 18.293], [1.87, 6.641, 23.416], [5.973, 4.896, 23.839], [6.917, 9.828, 18.671], [2.173, 4.929, 16.581], [0.724, 4.892, 23.842], [1.871, 3.143, 23.415], [4.441, 1.294, 20.162], [8.368, 3.143, 21.83], [4.328, 8.48, 20.172], [9.882, 10.487, 17.988], [9.782, 8.391, 22.311], [7.12, 3.144, 23.416], [9.087, 6.291, 17.789], [3.26, 2.954, 19.562], [0.726, 8.392, 23.836], [4.533, 8.395, 22.311], [5.648, 10.145, 22.026], [6.562, 6.932, 19.182], [5.482, 5.101, 18.283], [7.15, 4.522, 19.392], [0.726, 1.394, 23.838], [8.367, 6.647, 21.829], [7.344, 1.618, 19.482], [10.464, 5.186, 15.707], [5.55, 8.4, 18.365], [3.167, 4.897, 23.788], [8.434, 6.458, 19.63], [0.396, 6.64, 22.026], [3.976, 4.903, 20.032], [1.678, 6.151, 18.142], [1.868, 8.613, 19.273], [3.002, 10.18, 19.736], [9.291, 8.352, 20.01], [0.398, 3.144, 22.025], [3.117, 10.143, 21.828], [1.744, 3.187, 15.437], [9.783, 4.892, 22.312], [9.494, 3.414, 17.985], [9.639, 4.93, 20.282], [2.654, 1.684, 14.34], [3.973, 8.006, 14.166], [8.418, 1.397, 23.787], [1.869, 10.142, 23.413], [8.725, 10.329, 19.535], [1.975, 1.282, 19.231], [4.246, 0.59, 14.656], [9.783, 1.394, 22.312], [5.975, 1.394, 23.841], [7.119, 6.644, 23.414], [8.622, 3.202, 19.743], [3.168, 8.394, 23.786], [2.848, 6.834, 19.594], [3.167, 1.396, 23.781], [6.781, 5.424, 16.838], [8.414, 4.895, 23.784], [4.533, 4.895, 22.312], [4.231, 6.818, 18.216], [8.418, 8.394, 23.788], [8.367, 10.145, 21.83], [8.778, 4.649, 16.545], [5.647, 3.144, 22.027], [3.118, 6.644, 21.829], [5.976, 8.397, 23.838], [4.161, 5.034, 16.451], [0.394, 10.143, 22.026], [4.273, 10.208, 18.035], [4.535, 1.394, 22.31], [7.121, 10.144, 23.417], [5.646, 6.646, 22.024], [9.469, 0.322, 12.732], [6.408, 9.772, 14.524], [1.832, 0.6, 15.828], [9.728, 1.468, 20.261], [2.845, 3.473, 13.084], [4.955, 7.711, 11.871], [0.606, 1.817, 17.309], [5.527, 8.32, 16.356], [3.469, 9.566, 15.982], [7.172, 9.307, 12.265], [4.914, 3.032, 18.308], [0.721, 4.447, 13.751], [7.452, 4.404, 14.738], [1.814, 8.212, 15.593], [5.656, 6.179, 15.088], [0.171, 8.127, 17.441], [7.483, 1.826, 14.005], [9.343, 2.479, 15.745]]}, "structure_after_r2SCAN": {"cell_angstrom": [10.5, 10.5, 29.0], "elements": "Si O Si O Si O Si Si O O O Si O Si O O O Si O O O O Si O Si O O O O Si O O O O O O Si Si Si Si Si O O O O O Si O O O O O O O O O Si O O O Si Si O O O Si O Si O O Si Si O O Hf Hf O O Hf O Hf O O O O Hf Hf O Hf O Hf O O Hf O O O O O Hf O Hf O O O O Hf O O O O Hf O O Hf O O Hf Hf O O Hf O Hf Hf O Hf O O O Hf O O O Hf O O O O O O Hf Hf O Sr Sr O O O Sr Sm O Sm O O Sm O O Sm Sr O O", "tags": "010100001111110111111101100110010010111010000111100000100001010011010010121221122121122112221112211121211111221211112211122212121221221222121222111111111111111111", "positions_angstrom": [[3.743, 9.258, 7.256], [3.816, 1.447, 10.69], [0.996, 9.025, 6.414], [1.231, 2.119, 10.149], [5.669, 6.847, 7.422], [3.729, 0.395, 7.469], [1.188, 6.043, 6.095], [9.689, 3.949, 5.864], [7.152, 2.043, 16.415], [1.357, 8.367, 12.743], [0.252, 4.486, 9.851], [8.74, 1.12, 9.317], [1.013, 7.787, 10.273], [4.24, 4.612, 12.342], [6.398, 7.084, 8.847], [7.82, 4.065, 12.035], [5.513, 4.121, 13.323], [7.475, 3.47, 10.617], [9.37, 8.426, 12.009], [9.129, 0.302, 10.584], [4.426, 6.195, 12.357], [1.974, 1.065, 12.531], [3.985, 4.706, 6.216], [10.379, 2.961, 12.199], [2.245, 1.12, 10.952], [5.349, 4.508, 5.29], [6.988, 3.467, 7.124], [8.893, 2.751, 10.009], [2.225, 6.246, 14.25], [10.188, 5.199, 8.529], [9.614, 4.097, 7.491], [2.001, 10.154, 10.283], [8.946, 6.193, 8.814], [3.477, 3.138, 6.455], [0.097, 6.076, 12.072], [4.702, 2.614, 8.536], [7.126, 3.854, 13.501], [7.728, 8.061, 12.126], [4.778, 2.634, 10.151], [4.295, 1.884, 7.152], [10.535, 3.103, 10.648], [2.595, 9.152, 6.107], [4.532, 5.652, 7.467], [8.241, 4.316, 5.158], [0.747, 9.041, 8.025], [4.416, 4.066, 10.778], [0.279, 7.595, 11.77], [7.602, 6.785, 11.101], [7.285, 7.723, 13.626], [8.18, 1.117, 6.12], [0.695, 7.567, 5.748], [9.844, 1.242, 8.129], [0.072, 10.287, 5.926], [0.232, 5.026, 5.277], [8.553, 10.791, 14.826], [2.716, 5.594, 5.691], [6.854, 4.629, 5.973], [5.634, 1.477, 6.34], [7.288, 1.22, 8.531], [6.312, 2.357, 10.651], [9.772, 1.103, 6.478], [8.275, 1.834, 15.22], [5.046, 8.304, 6.919], [3.22, 8.6, 8.649], [7.074, 4.662, 9.625], [7.543, 6.216, 9.624], [6.85, 6.189, 6.482], [1.683, 8.894, 9.325], [0.929, 5.877, 7.706], [10.278, 2.436, 5.68], [2.254, 7.833, 14.031], [7.044, 1.832, 7.035], [2.075, 4.197, 17.886], [3.239, 3.825, 21.495], [5.988, 1.861, 18.018], [1.99, 7.317, 23.081], [6.093, 5.572, 23.505], [7.017, 10.463, 18.358], [2.12, 5.534, 16.386], [0.844, 5.568, 23.508], [1.991, 3.819, 23.081], [4.571, 1.96, 19.85], [8.488, 3.819, 21.495], [4.471, 9.137, 19.844], [9.892, 11.056, 17.687], [9.902, 9.067, 21.977], [7.24, 3.82, 23.082], [9.046, 7.044, 17.483], [3.352, 3.614, 19.259], [0.846, 9.068, 23.501], [4.653, 9.071, 21.977], [5.767, 10.821, 21.692], [6.584, 7.546, 18.856], [5.481, 5.763, 17.939], [7.242, 5.171, 18.945], [0.845, 2.07, 23.504], [8.487, 7.323, 21.494], [7.381, 2.24, 19.308], [10.533, 5.707, 15.643], [5.671, 9.049, 17.982], [3.286, 5.573, 23.453], [8.454, 7.119, 19.358], [0.516, 7.316, 21.692], [4.101, 5.602, 19.686], [1.708, 6.804, 17.934], [2.031, 9.319, 18.852], [3.176, 10.839, 19.416], [9.376, 8.997, 19.704], [0.518, 3.82, 21.691], [3.237, 10.819, 21.493], [1.896, 3.66, 15.32], [9.903, 5.568, 21.978], [9.389, 3.95, 17.551], [9.691, 5.579, 19.924], [2.737, 2.169, 14.173], [3.773, 8.466, 13.811], [8.537, 2.073, 23.453], [1.989, 10.818, 23.078], [8.778, 10.979, 19.254], [2.132, 1.921, 18.943], [4.33, 1.137, 14.52], [9.903, 2.07, 21.977], [6.095, 2.07, 23.506], [7.239, 7.32, 23.08], [8.673, 3.839, 19.407], [3.287, 9.07, 23.452], [2.955, 7.521, 19.271], [3.287, 2.072, 23.446], [6.721, 6.087, 16.429], [8.534, 5.571, 23.45], [4.653, 5.571, 21.978], [4.262, 7.559, 17.818], [8.538, 9.07, 23.453], [8.487, 10.821, 21.496], [8.724, 5.398, 16.369], [5.766, 3.82, 21.693], [3.238, 7.32, 21.494], [6.096, 9.073, 23.504], [4.108, 5.644, 16.251], [0.514, 10.819, 21.691], [4.428, 10.85, 17.717], [4.655, 2.07, 21.976], [7.241, 10.82, 23.082], [5.766, 7.322, 21.69], [10.127, 0.293, 12.93], [6.373, 10.278, 13.977], [1.76, 1.003, 15.477], [9.84, 2.149, 19.894], [2.912, 3.838, 12.854], [4.456, 8.279, 11.308], [0.654, 2.402, 17.068], [5.588, 8.939, 15.96], [3.43, 9.958, 15.766], [6.679, 9.194, 11.682], [4.98, 3.671, 17.982], [0.47, 4.64, 13.704], [7.844, 4.865, 14.495], [1.706, 8.544, 15.37], [5.469, 6.766, 14.686], [0.18, 8.784, 17.223], [7.358, 2.294, 13.874], [9.63, 2.722, 15.199]]}, "notes_on_the_results": {"known_limit": "Where our DFT code holds a lanthanide's 4f shell in the core, it uses pslibrary's PAW files with an added f projector. That projector was set by agreement with VASP, so a repeat in VASP isn't wholly independent. "}, "run_times": ["melt and quench of 2 cells with the learned potential PET-MAD, 64 runs (162 atoms): 2,085 to 5,682 s each on 4 vCPUs (AMD EPYC, Intel Xeon).", "r²SCAN relaxation in our DFT code, 128 runs (162 atoms): 158 to 825 s each on 16 vCPUs (AMD EPYC, Intel Xeon).", "HSE06 single point in our DFT code, 4 runs (162 atoms): 717 to 1,024 s each on 16 vCPUs (Intel Xeon)."]}